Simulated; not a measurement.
{"material": "amorphous Ga₀.₉La₀.₁O₁.₅ on 4H-SiC", "family": "amorphous insulators on GaN and silicon carbide", "design": {"channel": "4H-SiC", "host": "Ga", "guest": "La", "share": 0.1, "nitrogen": 0}, "what": "one periodic stack of amorphous Ga₀.₉La₀.₁O₁.₅ and 4H-SiC(0001), with two interfaces", "formula": "Ga40La4C120H24O78Si120", "method": "Quenched from the melt with the learned potential PET-MAD, and partly relaxed in r²SCAN with the channel's inner planes held. The barriers use this stack's line-up, HSE06 edges for the channel, and dielectric-dependent PBE0 edges for the vibrating glass. The channel is two mirrored halves, whose backs are capped with hydrogen and face each other across a gap.", "check_against_measurements": {"summary": "Barriers for holes were compared with 18 photoemission values from three groups, mostly of simple oxides on GaN. A change of insulator within one group's values was 0.63 eV off, against 1.03 eV for predicting no change, but among the metal oxides alone it was hardly better than predicting no change. Barriers for electrons failed the same check (1.6 eV off, no better than no change), and oxynitrides, the interface's own dipole and the other properties are unchecked.", "properties": {"barrier for holes": {"bar": "missed, with an error in a change of 0.63 eV, where 0.5 was allowed and predicting no change gives 1.03", "least_change_taken_as_resolved": "0.65 eV"}}, "failed": {"barrier for electrons": "an error in a change of 1.63 eV, against a bar of 0.50 and 1.60 for predicting no change"}}, "known_limit": "Against 12 measured cases on GaN and SiC, ten of this method's conduction edges were within about 0.8 eV, as often high as low. MgO's was about 3 eV too low, and that of an oxide of Al and Ti 1.5 eV too high. So a change in the barrier for electrons between insulators was no better than predicting none.", "caveats": ["By our own rule, a cell is partly crystallised if its cations' strongest Bragg peak is over half a perfect crystal's. Glassy ones have 0.15 to 0.4 of it, and some lie between.", "The hybrid's gaps of these glasses can miss those of real films by about 2 eV either way. Silica's is 9.9 eV against a measured 8.9 (Afanas'ev and Stesmans, 2000), and MgO's barriers on GaN are 2.3 eV for holes and 0.1 for electrons, against a measured 1.2 and 2.8 (Supardan and colleagues, 2019)."], "quench_ps": 13.8, "partly_crystallised": false, "strongest_bragg_peak_of_the_cations": 0.19, "barriers_ev": {"electrons": -1.126, "holes": 2.911}, "r2scan_gap_at_one_k_point_ev": 1.226, "largest_force_left_ev_angstrom": 0.104, "structure_from_learned_potential": {"lattice_angstrom": [[9.228, 5.328, 0.0], [-9.228, 5.328, 0.0], [0.0, 0.0, 45.4]], "sites_fractional": [["Si", 0.0003, 0.5016, 0.6041], ["Si", 0.1655, 0.8336, 0.603], ["Si", 0.9997, 0.9993, 0.6029], ["Si", 0.1688, 0.3324, 0.6044], ["Si", 0.3324, 0.6649, 0.603], ["Si", 0.3344, 0.1655, 0.6025], ["Si", 0.4975, 0.498, 0.6041], ["Si", 0.6652, 0.8353, 0.6033], ["Si", 0.4977, 0.998, 0.603], ["Si", 0.6671, 0.3343, 0.603], ["Si", 0.8344, 0.6674, 0.6042], ["Si", 0.8337, 0.1647, 0.6041], ["C", 0.1664, 0.6668, 0.5899], ["C", 0.3324, 0.9992, 0.5891], ["C", 0.167, 0.1659, 0.5898], ["C", 0.3328, 0.499, 0.5897], ["C", 0.498, 0.8321, 0.5892], ["C", 0.4999, 0.3333, 0.5895], ["C", 0.6657, 0.666, 0.5909], ["C", 0.8338, 0.9992, 0.5892], ["C", 0.6662, 0.166, 0.5903], ["C", 0.8339, 0.5005, 0.5898], ["C", 0.9992, 0.833, 0.5895], ["C", 0.0015, 0.3342, 0.5909], ["Si", 0.1664, 0.6665, 0.5482], ["Si", 0.3331, 0.9998, 0.5479], ["Si", 0.1665, 0.1666, 0.5482], ["Si", 0.3331, 0.4997, 0.5482], ["Si", 0.4996, 0.8331, 0.548], ["Si", 0.5, 0.3335, 0.5481], ["Si", 0.6664, 0.6665, 0.5488], ["Si", 0.8334, 0.9998, 0.5481], ["Si", 0.6667, 0.1666, 0.5485], ["Si", 0.8335, 0.5001, 0.5483], ["Si", 0.9996, 0.8331, 0.5481], ["Si", 0.0003, 0.3336, 0.5488], ["C", 0.1667, 0.5, 0.5344], ["C", 0.3333, 0.8333, 0.5344], ["C", 0.1667, 1.0, 0.5344], ["C", 0.3333, 0.3333, 0.5344], ["C", 0.5, 0.6667, 0.5344], ["C", 0.5, 0.1667, 0.5344], ["C", 0.6667, 0.5, 0.5344], ["C", 0.8333, 0.8333, 0.5344], ["C", 0.6667, 1.0, 0.5344], ["C", 0.8333, 0.3333, 0.5344], ["C", 0.0, 0.6667, 0.5344], ["C", 0.0, 0.1667, 0.5344], ["Si", 0.1667, 0.5, 0.4927], ["Si", 0.3333, 0.8333, 0.4927], ["Si", 0.1667, 1.0, 0.4927], ["Si", 0.3333, 0.3333, 0.4927], ["Si", 0.5, 0.6667, 0.4927], ["Si", 0.5, 0.1667, 0.4927], ["Si", 0.6667, 0.5, 0.4927], ["Si", 0.8333, 0.8333, 0.4927], ["Si", 0.6667, 1.0, 0.4927], ["Si", 0.8333, 0.3333, 0.4927], ["Si", 0.0, 0.6667, 0.4927], ["Si", 0.0, 0.1667, 0.4927], ["C", 0.1667, 0.6667, 0.4788], ["C", 0.3333, 0.0, 0.4788], ["C", 0.1667, 0.1667, 0.4788], ["C", 0.3333, 0.5, 0.4788], ["C", 0.5, 0.8333, 0.4788], ["C", 0.5, 0.3333, 0.4788], ["C", 0.6667, 0.6667, 0.4788], ["C", 0.8333, 0.0, 0.4788], ["C", 0.6667, 0.1667, 0.4788], ["C", 0.8333, 0.5, 0.4788], ["C", 0.0, 0.8333, 0.4788], ["C", 0.0, 0.3333, 0.4788], ["Si", 0.1667, 0.6667, 0.4372], ["Si", 0.3333, 0.0, 0.4372], ["Si", 0.1667, 0.1667, 0.4372], ["Si", 0.3333, 0.5, 0.4372], ["Si", 0.5, 0.8333, 0.4372], ["Si", 0.5, 0.3333, 0.4372], ["Si", 0.6667, 0.6667, 0.4372], ["Si", 0.8333, 0.0, 0.4372], ["Si", 0.6667, 0.1667, 0.4372], ["Si", 0.8333, 0.5, 0.4372], ["Si", 0.0, 0.8333, 0.4372], ["Si", 0.0, 0.3333, 0.4372], ["C", 1.0, 0.5, 0.4235], ["C", 0.1667, 0.8333, 0.4235], ["C", 0.0, 0.0, 0.4235], ["C", 0.1667, 0.3333, 0.4235], ["C", 0.3333, 0.6667, 0.4235], ["C", 0.3333, 0.1667, 0.4235], ["C", 0.5, 0.5, 0.4235], ["C", 0.6667, 0.8333, 0.4235], ["C", 0.5, 1.0, 0.4235], ["C", 0.6667, 0.3333, 0.4235], ["C", 0.8333, 0.6667, 0.4235], ["C", 0.8333, 0.1667, 0.4235], ["Si", 1.0, 0.5, 0.3818], ["Si", 0.1667, 0.8333, 0.3818], ["Si", 0.0, 0.0, 0.3818], ["Si", 0.1667, 0.3333, 0.3818], ["Si", 0.3333, 0.6667, 0.3818], ["Si", 0.3333, 0.1667, 0.3818], ["Si", 0.5, 0.5, 0.3818], ["Si", 0.6667, 0.8333, 0.3818], ["Si", 0.5, 1.0, 0.3818], ["Si", 0.6667, 0.3333, 0.3818], ["Si", 0.8333, 0.6667, 0.3818], ["Si", 0.8333, 0.1667, 0.3818], ["C", 0.1667, 0.6667, 0.3679], ["C", 0.3333, 0.0, 0.3679], ["C", 0.1667, 0.1667, 0.3679], ["C", 0.3333, 0.5, 0.3679], ["C", 0.5, 0.8333, 0.3679], ["C", 0.5, 0.3333, 0.3679], ["C", 0.6667, 0.6667, 0.3679], ["C", 0.8333, 0.0, 0.3679], ["C", 0.6667, 0.1667, 0.3679], ["C", 0.8333, 0.5, 0.3679], ["C", 0.0, 0.8333, 0.3679], ["C", 0.0, 0.3333, 0.3679], ["H", 0.1667, 0.6667, 0.3443], ["H", 0.3333, 0.0, 0.3443], ["H", 0.1667, 0.1667, 0.3443], ["H", 0.3333, 0.5, 0.3443], ["H", 0.5, 0.8333, 0.3443], ["H", 0.5, 0.3333, 0.3443], ["H", 0.6667, 0.6667, 0.3443], ["H", 0.8333, 0.0, 0.3443], ["H", 0.6667, 0.1667, 0.3443], ["H", 0.8333, 0.5, 0.3443], ["H", 0.0, 0.8333, 0.3443], ["H", 0.0, 0.3333, 0.3443], ["Si", 0.0002, 0.5028, 0.9994], ["Si", 0.163, 0.836, 0.9975], ["Si", 0.0, 0.0032, 0.0002], ["Si", 0.1662, 0.3396, 0.0014], ["Si", 0.333, 0.6687, 0.9997], ["Si", 0.3378, 0.1725, 0.999], ["Si", 0.4989, 0.5073, 0.0004], ["Si", 0.6674, 0.8367, 0.9997], ["Si", 0.4985, 0.0018, 0.9991], ["Si", 0.6703, 0.3346, 0.9999], ["Si", 0.8297, 0.668, 0.9994], ["Si", 0.8307, 0.1695, 0.9988], ["C", 0.1667, 0.6708, 0.0125], ["C", 0.3307, 0.0021, 0.0126], ["C", 0.1679, 0.1707, 0.0132], ["C", 0.3322, 0.5034, 0.0148], ["C", 0.499, 0.8349, 0.0135], ["C", 0.5029, 0.3386, 0.0129], ["C", 0.6665, 0.6695, 0.0143], ["C", 0.8344, 0.0039, 0.0131], ["C", 0.6648, 0.1672, 0.0141], ["C", 0.8347, 0.5035, 0.0134], ["C", 0.9978, 0.8352, 0.0132], ["C", 0.9986, 0.3361, 0.014], ["Si", 0.1668, 0.6677, 0.0548], ["Si", 0.3326, 0.0001, 0.0546], ["Si", 0.1669, 0.1671, 0.0553], ["Si", 0.3332, 0.5008, 0.0559], ["Si", 0.4997, 0.8336, 0.0551], ["Si", 0.5007, 0.3341, 0.055], ["Si", 0.6668, 0.6672, 0.0555], ["Si", 0.8335, 0.0007, 0.055], ["Si", 0.6663, 0.1666, 0.0552], ["Si", 0.8337, 0.5006, 0.0551], ["Si", 0.9995, 0.8335, 0.055], ["Si", 0.9994, 0.3337, 0.0554], ["C", 0.1667, 0.5, 0.0692], ["C", 0.3333, 0.8333, 0.0692], ["C", 0.1667, 1.0, 0.0692], ["C", 0.3333, 0.3333, 0.0692], ["C", 0.5, 0.6667, 0.0692], ["C", 0.5, 0.1667, 0.0692], ["C", 0.6667, 0.5, 0.0692], ["C", 0.8333, 0.8333, 0.0692], ["C", 0.6667, 1.0, 0.0692], ["C", 0.8333, 0.3333, 0.0692], ["C", 0.0, 0.6667, 0.0692], ["C", 0.0, 0.1667, 0.0692], ["Si", 0.1667, 0.5, 0.1109], ["Si", 0.3333, 0.8333, 0.1109], ["Si", 0.1667, 1.0, 0.1109], ["Si", 0.3333, 0.3333, 0.1109], ["Si", 0.5, 0.6667, 0.1109], ["Si", 0.5, 0.1667, 0.1109], ["Si", 0.6667, 0.5, 0.1109], ["Si", 0.8333, 0.8333, 0.1109], ["Si", 0.6667, 1.0, 0.1109], ["Si", 0.8333, 0.3333, 0.1109], ["Si", 0.0, 0.6667, 0.1109], ["Si", 0.0, 0.1667, 0.1109], ["C", 0.1667, 0.6667, 0.1248], ["C", 0.3333, 0.0, 0.1248], ["C", 0.1667, 0.1667, 0.1248], ["C", 0.3333, 0.5, 0.1248], ["C", 0.5, 0.8333, 0.1248], ["C", 0.5, 0.3333, 0.1248], ["C", 0.6667, 0.6667, 0.1248], ["C", 0.8333, 0.0, 0.1248], ["C", 0.6667, 0.1667, 0.1248], ["C", 0.8333, 0.5, 0.1248], ["C", 0.0, 0.8333, 0.1248], ["C", 0.0, 0.3333, 0.1248], ["Si", 0.1667, 0.6667, 0.1664], ["Si", 0.3333, 0.0, 0.1664], ["Si", 0.1667, 0.1667, 0.1664], ["Si", 0.3333, 0.5, 0.1664], ["Si", 0.5, 0.8333, 0.1664], ["Si", 0.5, 0.3333, 0.1664], ["Si", 0.6667, 0.6667, 0.1664], ["Si", 0.8333, 0.0, 0.1664], ["Si", 0.6667, 0.1667, 0.1664], ["Si", 0.8333, 0.5, 0.1664], ["Si", 0.0, 0.8333, 0.1664], ["Si", 0.0, 0.3333, 0.1664], ["C", 1.0, 0.5, 0.1801], ["C", 0.1667, 0.8333, 0.1801], ["C", 0.0, 0.0, 0.1801], ["C", 0.1667, 0.3333, 0.1801], ["C", 0.3333, 0.6667, 0.1801], ["C", 0.3333, 0.1667, 0.1801], ["C", 0.5, 0.5, 0.1801], ["C", 0.6667, 0.8333, 0.1801], ["C", 0.5, 1.0, 0.1801], ["C", 0.6667, 0.3333, 0.1801], ["C", 0.8333, 0.6667, 0.1801], ["C", 0.8333, 0.1667, 0.1801], ["Si", 1.0, 0.5, 0.2218], ["Si", 0.1667, 0.8333, 0.2218], ["Si", 0.0, 0.0, 0.2218], ["Si", 0.1667, 0.3333, 0.2218], ["Si", 0.3333, 0.6667, 0.2218], ["Si", 0.3333, 0.1667, 0.2218], ["Si", 0.5, 0.5, 0.2218], ["Si", 0.6667, 0.8333, 0.2218], ["Si", 0.5, 1.0, 0.2218], ["Si", 0.6667, 0.3333, 0.2218], ["Si", 0.8333, 0.6667, 0.2218], ["Si", 0.8333, 0.1667, 0.2218], ["C", 0.1667, 0.6667, 0.2357], ["C", 0.3333, 0.0, 0.2357], ["C", 0.1667, 0.1667, 0.2357], ["C", 0.3333, 0.5, 0.2357], ["C", 0.5, 0.8333, 0.2357], ["C", 0.5, 0.3333, 0.2357], ["C", 0.6667, 0.6667, 0.2357], ["C", 0.8333, 0.0, 0.2357], ["C", 0.6667, 0.1667, 0.2357], ["C", 0.8333, 0.5, 0.2357], ["C", 0.0, 0.8333, 0.2357], ["C", 0.0, 0.3333, 0.2357], ["H", 0.1667, 0.6667, 0.2593], ["H", 0.3333, 0.0, 0.2593], ["H", 0.1667, 0.1667, 0.2593], ["H", 0.3333, 0.5, 0.2593], ["H", 0.5, 0.8333, 0.2593], ["H", 0.5, 0.3333, 0.2593], ["H", 0.6667, 0.6667, 0.2593], ["H", 0.8333, 0.0, 0.2593], ["H", 0.6667, 0.1667, 0.2593], ["H", 0.8333, 0.5, 0.2593], ["H", 0.0, 0.8333, 0.2593], ["H", 0.0, 0.3333, 0.2593], ["O", 0.5614, 0.3615, 0.7502], ["La", 0.2323, 0.5605, 0.8403], ["Ga", 0.5702, 0.4843, 0.856], ["Ga", 0.9279, 0.8009, 0.805], ["O", 0.8144, 0.3843, 0.8533], ["O", 0.1714, 0.5012, 0.686], ["O", 0.8726, 0.141, 0.8164], ["O", 0.6991, 0.8498, 0.856], ["Ga", 0.0333, 0.1767, 0.8392], ["Ga", 0.1531, 0.4961, 0.941], ["O", 0.0675, 0.8368, 0.7742], ["O", 0.811, 0.4575, 0.9103], ["O", 0.8449, 0.4958, 0.7362], ["O", 0.4848, 0.156, 0.6874], ["O", 0.384, 0.9752, 0.7552], ["Ga", 0.1774, 0.1859, 0.9487], ["O", 0.0028, 0.4962, 0.963], ["O", 0.3385, 0.3206, 0.6857], ["Ga", 0.7297, 0.9443, 0.8205], ["O", 0.2998, 0.7758, 0.809], ["Ga", 0.1645, 0.4846, 0.7541], ["O", 0.9923, 0.3402, 0.9195], ["Ga", 0.2662, 0.7582, 0.8942], ["O", 0.8259, 0.6719, 0.9629], ["O", 0.7125, 0.6824, 0.7336], ["O", 0.8353, 0.1565, 0.6393], ["Ga", 0.6556, 0.1503, 0.6941], ["O", 0.1396, 0.6462, 0.7559], ["O", 0.3298, 0.029, 0.8306], ["O", 0.8478, 0.6708, 0.6402], ["O", 0.2462, 0.5866, 0.9063], ["O", 0.9898, 0.3392, 0.7384], ["O", 0.3051, 0.4511, 0.7392], ["Ga", 0.9802, 0.8273, 0.6689], ["O", 0.4796, 0.9844, 0.639], ["Ga", 0.6802, 0.5021, 0.7241], ["O", 0.1861, 0.3287, 0.6403], ["Ga", 0.489, 0.8298, 0.6629], ["Ga", 0.6598, 0.7875, 0.7066], ["O", 0.19, 0.2135, 0.9095], ["Ga", 0.8229, 0.3154, 0.9389], ["O", 0.5395, 0.5549, 0.7867], ["Ga", 0.1563, 0.6598, 0.6694], ["O", 0.3324, 0.6599, 0.6395], ["O", 0.6707, 0.1442, 0.7363], ["O", 0.6561, 0.9786, 0.6866], ["Ga", 0.0024, 0.3315, 0.6957], ["O", 0.0014, 0.1642, 0.6863], ["Ga", 0.16, 0.1687, 0.6661], ["O", 0.8344, 0.8634, 0.6854], ["O", 0.8257, 0.1758, 0.9636], ["O", 0.1417, 0.831, 0.9615], ["Ga", 0.0398, 0.2404, 0.8952], ["O", 0.7898, 0.8524, 0.7933], ["O", 0.667, 0.8355, 0.9643], ["Ga", 0.559, 0.9776, 0.7592], ["Ga", 0.9029, 0.5592, 0.877], ["Ga", 0.3541, 0.1985, 0.8167], ["O", 0.1673, 0.0053, 0.6845], ["Ga", 0.8307, 0.0136, 0.6633], ["O", 0.0647, 0.3387, 0.8595], ["Ga", 0.9806, 0.8244, 0.9445], ["O", 0.0018, 0.0012, 0.6398], ["O", 0.3402, 0.1909, 0.9627], ["O", 0.6568, 0.1743, 0.9125], ["O", 0.66, 0.8531, 0.6388], ["O", 0.6643, 0.471, 0.6854], ["Ga", 0.8561, 0.8336, 0.8717], ["Ga", 0.9652, 0.6442, 0.7597], ["Ga", 0.8343, 0.4965, 0.6646], ["O", 0.6669, 0.3482, 0.6391], ["O", 0.1698, 0.3443, 0.9644], ["Ga", 0.6467, 0.4378, 0.7883], ["O", 0.5955, 0.8369, 0.7439], ["Ga", 0.6445, 0.7265, 0.7678], ["O", 0.6145, 0.1145, 0.8469], ["O", 0.5752, 0.6374, 0.9092], ["O", 0.4824, 0.4806, 0.6402], ["Ga", 0.5068, 0.9983, 0.9253], ["O", 0.4953, 0.5256, 0.9647], ["O", 0.8266, 0.3253, 0.6873], ["O", 0.1642, 0.8392, 0.6393], ["O", 0.7706, 0.6235, 0.8633], ["O", 0.6845, 0.3393, 0.964], ["O", 0.2165, 0.2076, 0.8388], ["La", 0.3374, 0.1654, 0.731], ["O", 0.3412, 0.1624, 0.6392], ["Ga", 0.3498, 0.421, 0.7766], ["O", 0.3294, 0.6531, 0.963], ["Ga", 0.6528, 0.2562, 0.8774], ["O", 0.8304, 0.6095, 0.7903], ["Ga", 0.3414, 0.4973, 0.6695], ["O", 0.4576, 0.5687, 0.8533], ["O", 0.3325, 0.9485, 0.9042], ["Ga", 0.5295, 0.7345, 0.8798], ["La", 0.5952, 0.4423, 0.9297], ["O", 0.7525, 0.3202, 0.7889], ["O", 0.096, 0.6804, 0.8694], ["O", 0.2048, 0.4498, 0.793], ["O", 0.4044, 0.7985, 0.8612], ["Ga", 0.4422, 0.9402, 0.8314], ["Ga", 0.5141, 0.7034, 0.9426], ["O", 0.0164, 0.0089, 0.9626], ["Ga", 0.3244, 0.9893, 0.6643], ["O", 0.5851, 0.9582, 0.7998], ["Ga", 0.2425, 0.8268, 0.7769], ["O", 0.4882, 0.9995, 0.9641], ["O", 0.4914, 0.6774, 0.6855], ["O", 0.3245, 0.8284, 0.6827], ["O", 0.9903, 0.8876, 0.8396], ["O", 0.0004, 0.5159, 0.6404], ["O", 0.9609, 0.0632, 0.8739], ["O", 0.3071, 0.2284, 0.7793], ["O", 0.5117, 0.8352, 0.9139], ["O", 0.5227, 0.3249, 0.8806], ["Ga", 0.5026, 0.3323, 0.6629], ["O", 0.5409, 0.3601, 0.8221], ["Ga", 0.815, 0.3167, 0.7509], ["Ga", 0.7735, 0.2462, 0.8244], ["La", 0.1946, 0.0292, 0.8769], ["O", 0.9718, 0.8423, 0.9044], ["O", 0.9924, 0.6669, 0.6852]]}, "structure_after_r2scan": {"lattice_angstrom": [[9.228, 5.328, 0.0], [-9.228, 5.328, 0.0], [0.0, 0.0, 45.4]], "sites_fractional": [["Si", 0.0003, 0.5, 0.6042], ["Si", 0.1652, 0.8324, 0.6031], ["Si", 0.9995, 0.9978, 0.6028], ["Si", 0.1688, 0.3312, 0.6045], ["Si", 0.3323, 0.6633, 0.6031], ["Si", 0.3345, 0.1641, 0.6026], ["Si", 0.4978, 0.4968, 0.6042], ["Si", 0.6651, 0.8335, 0.6034], ["Si", 0.4977, 0.9965, 0.6033], ["Si", 0.6672, 0.333, 0.603], ["Si", 0.8342, 0.666, 0.6043], ["Si", 0.8333, 0.1632, 0.6045], ["C", 0.1665, 0.6658, 0.5901], ["C", 0.3325, 0.998, 0.5893], ["C", 0.167, 0.1647, 0.59], ["C", 0.3328, 0.4979, 0.5899], ["C", 0.498, 0.8308, 0.5894], ["C", 0.4998, 0.332, 0.5897], ["C", 0.6658, 0.6648, 0.5911], ["C", 0.8336, 0.998, 0.5895], ["C", 0.6662, 0.1648, 0.5906], ["C", 0.834, 0.4992, 0.5899], ["C", 0.999, 0.8318, 0.5896], ["C", 0.0011, 0.3326, 0.5912], ["Si", 0.1665, 0.6664, 0.5483], ["Si", 0.3331, 0.9995, 0.5479], ["Si", 0.1666, 0.1664, 0.5482], ["Si", 0.3332, 0.4996, 0.5482], ["Si", 0.4995, 0.8328, 0.548], ["Si", 0.4999, 0.3332, 0.5481], ["Si", 0.6664, 0.6662, 0.5487], ["Si", 0.8334, 0.9996, 0.5481], ["Si", 0.6666, 0.1662, 0.5485], ["Si", 0.8335, 0.4999, 0.5483], ["Si", 0.9995, 0.8329, 0.5481], ["Si", 0.0003, 0.3333, 0.5488], ["C", 0.1667, 0.5, 0.5344], ["C", 0.3333, 0.8333, 0.5344], ["C", 0.1667, 1.0, 0.5344], ["C", 0.3333, 0.3333, 0.5344], ["C", 0.5, 0.6667, 0.5344], ["C", 0.5, 0.1667, 0.5344], ["C", 0.6667, 0.5, 0.5344], ["C", 0.8333, 0.8333, 0.5344], ["C", 0.6667, 1.0, 0.5344], ["C", 0.8333, 0.3333, 0.5344], ["C", 0.0, 0.6667, 0.5344], ["C", 0.0, 0.1667, 0.5344], ["Si", 0.1667, 0.5, 0.4927], ["Si", 0.3333, 0.8333, 0.4927], ["Si", 0.1667, 1.0, 0.4927], ["Si", 0.3333, 0.3333, 0.4927], ["Si", 0.5, 0.6667, 0.4927], ["Si", 0.5, 0.1667, 0.4927], ["Si", 0.6667, 0.5, 0.4927], ["Si", 0.8333, 0.8333, 0.4927], ["Si", 0.6667, 1.0, 0.4927], ["Si", 0.8333, 0.3333, 0.4927], ["Si", 0.0, 0.6667, 0.4927], ["Si", 0.0, 0.1667, 0.4927], ["C", 0.1667, 0.6667, 0.4788], ["C", 0.3333, 0.0, 0.4788], ["C", 0.1667, 0.1667, 0.4788], ["C", 0.3333, 0.5, 0.4788], ["C", 0.5, 0.8333, 0.4788], ["C", 0.5, 0.3333, 0.4788], ["C", 0.6667, 0.6667, 0.4788], ["C", 0.8333, 0.0, 0.4788], ["C", 0.6667, 0.1667, 0.4788], ["C", 0.8333, 0.5, 0.4788], ["C", 0.0, 0.8333, 0.4788], ["C", 0.0, 0.3333, 0.4788], ["Si", 0.1667, 0.6667, 0.4372], ["Si", 0.3333, 0.0, 0.4372], ["Si", 0.1667, 0.1667, 0.4372], ["Si", 0.3333, 0.5, 0.4372], ["Si", 0.5, 0.8333, 0.4372], ["Si", 0.5, 0.3333, 0.4372], ["Si", 0.6667, 0.6667, 0.4372], ["Si", 0.8333, 0.0, 0.4372], ["Si", 0.6667, 0.1667, 0.4372], ["Si", 0.8333, 0.5, 0.4372], ["Si", 0.0, 0.8333, 0.4372], ["Si", 0.0, 0.3333, 0.4372], ["C", 1.0, 0.5, 0.4235], ["C", 0.1667, 0.8333, 0.4235], ["C", 0.0, 0.0, 0.4235], ["C", 0.1667, 0.3333, 0.4235], ["C", 0.3333, 0.6667, 0.4235], ["C", 0.3333, 0.1667, 0.4235], ["C", 0.5, 0.5, 0.4235], ["C", 0.6667, 0.8333, 0.4235], ["C", 0.5, 1.0, 0.4235], ["C", 0.6667, 0.3333, 0.4235], ["C", 0.8333, 0.6667, 0.4235], ["C", 0.8333, 0.1667, 0.4235], ["Si", 1.0, 0.5, 0.3818], ["Si", 0.1667, 0.8333, 0.3818], ["Si", 0.0, 0.0, 0.3818], ["Si", 0.1667, 0.3333, 0.3818], ["Si", 0.3333, 0.6667, 0.3818], ["Si", 0.3333, 0.1667, 0.3818], ["Si", 0.5, 0.5, 0.3818], ["Si", 0.6667, 0.8333, 0.3818], ["Si", 0.5, 1.0, 0.3818], ["Si", 0.6667, 0.3333, 0.3818], ["Si", 0.8333, 0.6667, 0.3818], ["Si", 0.8333, 0.1667, 0.3818], ["C", 0.1667, 0.6667, 0.3679], ["C", 0.3333, 0.0, 0.3679], ["C", 0.1667, 0.1667, 0.3679], ["C", 0.3333, 0.5, 0.3679], ["C", 0.5, 0.8333, 0.3679], ["C", 0.5, 0.3333, 0.3679], ["C", 0.6667, 0.6667, 0.3679], ["C", 0.8333, 0.0, 0.3679], ["C", 0.6667, 0.1667, 0.3679], ["C", 0.8333, 0.5, 0.3679], ["C", 0.0, 0.8333, 0.3679], ["C", 0.0, 0.3333, 0.3679], ["H", 0.1667, 0.6667, 0.3443], ["H", 0.3333, 0.0, 0.3443], ["H", 0.1667, 0.1667, 0.3443], ["H", 0.3333, 0.5, 0.3443], ["H", 0.5, 0.8333, 0.3443], ["H", 0.5, 0.3333, 0.3443], ["H", 0.6667, 0.6667, 0.3443], ["H", 0.8333, 0.0, 0.3443], ["H", 0.6667, 0.1667, 0.3443], ["H", 0.8333, 0.5, 0.3443], ["H", 0.0, 0.8333, 0.3443], ["H", 0.0, 0.3333, 0.3443], ["Si", 0.0012, 0.5006, 0.9996], ["Si", 0.1636, 0.8338, 0.998], ["Si", 0.9996, 0.0005, 0.0005], ["Si", 0.1667, 0.3369, 0.0018], ["Si", 0.3335, 0.6666, 0.0], ["Si", 0.3381, 0.1702, 0.9995], ["Si", 0.4995, 0.5048, 0.0007], ["Si", 0.6672, 0.835, 0.9999], ["Si", 0.4988, 0.9999, 0.9995], ["Si", 0.671, 0.3327, 0.0003], ["Si", 0.8299, 0.6662, 0.9998], ["Si", 0.8313, 0.1676, 0.9992], ["C", 0.1673, 0.6688, 0.0126], ["C", 0.3312, 0.0002, 0.0128], ["C", 0.1679, 0.1683, 0.0133], ["C", 0.3327, 0.5012, 0.0148], ["C", 0.4992, 0.8334, 0.0136], ["C", 0.5035, 0.3368, 0.013], ["C", 0.6667, 0.668, 0.0144], ["C", 0.8344, 0.002, 0.0132], ["C", 0.6652, 0.1654, 0.0142], ["C", 0.8355, 0.502, 0.0134], ["C", 0.998, 0.8334, 0.0134], ["C", 0.9993, 0.3342, 0.0141], ["Si", 0.1669, 0.6673, 0.0549], ["Si", 0.3327, 0.9998, 0.0548], ["Si", 0.1667, 0.1667, 0.0554], ["Si", 0.3333, 0.5005, 0.0559], ["Si", 0.4996, 0.8331, 0.0551], ["Si", 0.5009, 0.3338, 0.0551], ["Si", 0.6668, 0.6668, 0.0555], ["Si", 0.8334, 0.0003, 0.0551], ["Si", 0.6662, 0.1661, 0.0553], ["Si", 0.8339, 0.5004, 0.0552], ["Si", 0.9994, 0.8331, 0.0552], ["Si", 0.9995, 0.3335, 0.0555], ["C", 0.1667, 0.5, 0.0692], ["C", 0.3333, 0.8333, 0.0692], ["C", 0.1667, 1.0, 0.0692], ["C", 0.3333, 0.3333, 0.0692], ["C", 0.5, 0.6667, 0.0692], ["C", 0.5, 0.1667, 0.0692], ["C", 0.6667, 0.5, 0.0692], ["C", 0.8333, 0.8333, 0.0692], ["C", 0.6667, 1.0, 0.0692], ["C", 0.8333, 0.3333, 0.0692], ["C", 0.0, 0.6667, 0.0692], ["C", 0.0, 0.1667, 0.0692], ["Si", 0.1667, 0.5, 0.1109], ["Si", 0.3333, 0.8333, 0.1109], ["Si", 0.1667, 1.0, 0.1109], ["Si", 0.3333, 0.3333, 0.1109], ["Si", 0.5, 0.6667, 0.1109], ["Si", 0.5, 0.1667, 0.1109], ["Si", 0.6667, 0.5, 0.1109], ["Si", 0.8333, 0.8333, 0.1109], ["Si", 0.6667, 1.0, 0.1109], ["Si", 0.8333, 0.3333, 0.1109], ["Si", 0.0, 0.6667, 0.1109], ["Si", 0.0, 0.1667, 0.1109], ["C", 0.1667, 0.6667, 0.1248], ["C", 0.3333, 0.0, 0.1248], ["C", 0.1667, 0.1667, 0.1248], ["C", 0.3333, 0.5, 0.1248], ["C", 0.5, 0.8333, 0.1248], ["C", 0.5, 0.3333, 0.1248], ["C", 0.6667, 0.6667, 0.1248], ["C", 0.8333, 0.0, 0.1248], ["C", 0.6667, 0.1667, 0.1248], ["C", 0.8333, 0.5, 0.1248], ["C", 0.0, 0.8333, 0.1248], ["C", 0.0, 0.3333, 0.1248], ["Si", 0.1667, 0.6667, 0.1664], ["Si", 0.3333, 0.0, 0.1664], ["Si", 0.1667, 0.1667, 0.1664], ["Si", 0.3333, 0.5, 0.1664], ["Si", 0.5, 0.8333, 0.1664], ["Si", 0.5, 0.3333, 0.1664], ["Si", 0.6667, 0.6667, 0.1664], ["Si", 0.8333, 0.0, 0.1664], ["Si", 0.6667, 0.1667, 0.1664], ["Si", 0.8333, 0.5, 0.1664], ["Si", 0.0, 0.8333, 0.1664], ["Si", 0.0, 0.3333, 0.1664], ["C", 1.0, 0.5, 0.1801], ["C", 0.1667, 0.8333, 0.1801], ["C", 0.0, 0.0, 0.1801], ["C", 0.1667, 0.3333, 0.1801], ["C", 0.3333, 0.6667, 0.1801], ["C", 0.3333, 0.1667, 0.1801], ["C", 0.5, 0.5, 0.1801], ["C", 0.6667, 0.8333, 0.1801], ["C", 0.5, 1.0, 0.1801], ["C", 0.6667, 0.3333, 0.1801], ["C", 0.8333, 0.6667, 0.1801], ["C", 0.8333, 0.1667, 0.1801], ["Si", 1.0, 0.5, 0.2218], ["Si", 0.1667, 0.8333, 0.2218], ["Si", 0.0, 0.0, 0.2218], ["Si", 0.1667, 0.3333, 0.2218], ["Si", 0.3333, 0.6667, 0.2218], ["Si", 0.3333, 0.1667, 0.2218], ["Si", 0.5, 0.5, 0.2218], ["Si", 0.6667, 0.8333, 0.2218], ["Si", 0.5, 1.0, 0.2218], ["Si", 0.6667, 0.3333, 0.2218], ["Si", 0.8333, 0.6667, 0.2218], ["Si", 0.8333, 0.1667, 0.2218], ["C", 0.1667, 0.6667, 0.2357], ["C", 0.3333, 0.0, 0.2357], ["C", 0.1667, 0.1667, 0.2357], ["C", 0.3333, 0.5, 0.2357], ["C", 0.5, 0.8333, 0.2357], ["C", 0.5, 0.3333, 0.2357], ["C", 0.6667, 0.6667, 0.2357], ["C", 0.8333, 0.0, 0.2357], ["C", 0.6667, 0.1667, 0.2357], ["C", 0.8333, 0.5, 0.2357], ["C", 0.0, 0.8333, 0.2357], ["C", 0.0, 0.3333, 0.2357], ["H", 0.1667, 0.6667, 0.2593], ["H", 0.3333, 0.0, 0.2593], ["H", 0.1667, 0.1667, 0.2593], ["H", 0.3333, 0.5, 0.2593], ["H", 0.5, 0.8333, 0.2593], ["H", 0.5, 0.3333, 0.2593], ["H", 0.6667, 0.6667, 0.2593], ["H", 0.8333, 0.0, 0.2593], ["H", 0.6667, 0.1667, 0.2593], ["H", 0.8333, 0.5, 0.2593], ["H", 0.0, 0.8333, 0.2593], ["H", 0.0, 0.3333, 0.2593], ["O", 0.5685, 0.3533, 0.7507], ["La", 0.2398, 0.5516, 0.8409], ["Ga", 0.5762, 0.4756, 0.8564], ["Ga", 0.9335, 0.7907, 0.8053], ["O", 0.82, 0.3731, 0.8544], ["O", 0.1723, 0.4975, 0.6866], ["O", 0.8785, 0.1304, 0.817], ["O", 0.7052, 0.8423, 0.856], ["Ga", 0.0406, 0.1677, 0.8392], ["Ga", 0.1561, 0.4898, 0.9414], ["O", 0.0729, 0.8255, 0.7747], ["O", 0.8216, 0.4573, 0.9118], ["O", 0.8491, 0.4874, 0.7367], ["O", 0.4863, 0.1514, 0.6879], ["O", 0.3883, 0.9674, 0.7556], ["Ga", 0.1778, 0.1803, 0.9492], ["O", 0.0053, 0.4916, 0.9631], ["O", 0.339, 0.3164, 0.6857], ["Ga", 0.7346, 0.9347, 0.8201], ["O", 0.3042, 0.7663, 0.8093], ["Ga", 0.1686, 0.4698, 0.7541], ["O", 0.9969, 0.3328, 0.9195], ["Ga", 0.2776, 0.752, 0.8949], ["O", 0.8264, 0.6693, 0.9631], ["O", 0.7157, 0.6739, 0.7334], ["O", 0.8342, 0.1526, 0.6399], ["Ga", 0.657, 0.1448, 0.6938], ["O", 0.1439, 0.632, 0.757], ["O", 0.3379, 0.0207, 0.8318], ["O", 0.8481, 0.6681, 0.6404], ["O", 0.2531, 0.5778, 0.9068], ["O", 0.9926, 0.3297, 0.7381], ["O", 0.3081, 0.4322, 0.7399], ["Ga", 0.9827, 0.8238, 0.6683], ["O", 0.4793, 0.9809, 0.6395], ["Ga", 0.6855, 0.4941, 0.7244], ["O", 0.1869, 0.3271, 0.6407], ["Ga", 0.4891, 0.8254, 0.6629], ["Ga", 0.6611, 0.7782, 0.7063], ["O", 0.1909, 0.2031, 0.9098], ["Ga", 0.8294, 0.3137, 0.9395], ["O", 0.5458, 0.5471, 0.7869], ["Ga", 0.1564, 0.6549, 0.6693], ["O", 0.3315, 0.6567, 0.6399], ["O", 0.6742, 0.1363, 0.7361], ["O", 0.6565, 0.9727, 0.6869], ["Ga", 0.0026, 0.3262, 0.6951], ["O", 0.0024, 0.1589, 0.6863], ["Ga", 0.1611, 0.1646, 0.6656], ["O", 0.8366, 0.8587, 0.6857], ["O", 0.8278, 0.1727, 0.964], ["O", 0.1427, 0.8274, 0.9621], ["Ga", 0.0426, 0.2319, 0.8951], ["O", 0.7947, 0.841, 0.7934], ["O", 0.6663, 0.8332, 0.9645], ["Ga", 0.5628, 0.9692, 0.7587], ["Ga", 0.9107, 0.5499, 0.8778], ["Ga", 0.3601, 0.1875, 0.8171], ["O", 0.1682, 0.0015, 0.6847], ["Ga", 0.831, 0.0076, 0.6631], ["O", 0.071, 0.3303, 0.8593], ["Ga", 0.9827, 0.8206, 0.945], ["O", 0.0019, 0.9983, 0.64], ["O", 0.3408, 0.1878, 0.9632], ["O", 0.6631, 0.1685, 0.9127], ["O", 0.6599, 0.8492, 0.6391], ["O", 0.6646, 0.4657, 0.6858], ["Ga", 0.8614, 0.8243, 0.8717], ["Ga", 0.9714, 0.6337, 0.7601], ["Ga", 0.8344, 0.4939, 0.6642], ["O", 0.6672, 0.3465, 0.6393], ["O", 0.1713, 0.3392, 0.9647], ["Ga", 0.6539, 0.4289, 0.7888], ["O", 0.5994, 0.8283, 0.7438], ["Ga", 0.6496, 0.7184, 0.7677], ["O", 0.6211, 0.1041, 0.8468], ["O", 0.5836, 0.637, 0.9099], ["O", 0.4831, 0.4786, 0.6405], ["Ga", 0.5131, 0.9945, 0.9261], ["O", 0.4969, 0.5209, 0.9648], ["O", 0.8269, 0.3212, 0.6877], ["O", 0.163, 0.8375, 0.6396], ["O", 0.776, 0.6136, 0.8641], ["O", 0.6865, 0.336, 0.9643], ["O", 0.2234, 0.1982, 0.8392], ["La", 0.3406, 0.1644, 0.7306], ["O", 0.3412, 0.16, 0.6396], ["Ga", 0.3558, 0.4107, 0.7777], ["O", 0.3303, 0.6487, 0.9633], ["Ga", 0.6545, 0.2435, 0.8772], ["O", 0.8384, 0.598, 0.7913], ["Ga", 0.341, 0.4932, 0.6688], ["O", 0.4629, 0.5594, 0.8545], ["O", 0.3379, 0.9425, 0.9045], ["Ga", 0.5376, 0.7297, 0.8802], ["La", 0.6023, 0.4406, 0.9305], ["O", 0.7615, 0.3117, 0.7893], ["O", 0.1044, 0.6706, 0.8705], ["O", 0.2094, 0.4394, 0.7934], ["O", 0.4112, 0.7905, 0.8613], ["Ga", 0.4477, 0.9303, 0.8312], ["Ga", 0.5154, 0.6975, 0.9432], ["O", 0.0168, 0.0046, 0.9629], ["Ga", 0.325, 0.9856, 0.6641], ["O", 0.5902, 0.9484, 0.7994], ["Ga", 0.2483, 0.8162, 0.7768], ["O", 0.4879, 0.9963, 0.9644], ["O", 0.4899, 0.672, 0.6859], ["O", 0.3238, 0.824, 0.6828], ["O", 0.9958, 0.8772, 0.8399], ["O", 0.0011, 0.5135, 0.6408], ["O", 0.9655, 0.0549, 0.8738], ["O", 0.314, 0.218, 0.7797], ["O", 0.5102, 0.8279, 0.9143], ["O", 0.5289, 0.317, 0.8811], ["Ga", 0.5034, 0.33, 0.6627], ["O", 0.5472, 0.3511, 0.8224], ["Ga", 0.8184, 0.3073, 0.7509], ["Ga", 0.782, 0.2378, 0.8249], ["La", 0.1997, 0.0205, 0.8779], ["O", 0.9759, 0.8369, 0.9047], ["O", 0.9929, 0.6629, 0.6855]]}, "definitions": "The barrier for holes is the channel's valence edge less the insulator's, and that for electrons is the insulator's conduction edge less the channel's. By our own rule, the glass's valence edge passes over one filled level for every 20 anions, which in oxides usually puts it 0.2 to 0.7 eV under the highest, and with nitrogen can put it further. Its conduction edge passes over up to as many empty levels that are spread over fewer than ten atoms.", "run_times": ["r²SCAN and HSE06 on the channel's crystal (8 atoms): 8 s on 16 vCPUs (Intel Xeon).", "melt, quench and vibrations of the glass with PET-MAD, 6 runs (120 atoms): 1,755 to 3,401 s each on 4 vCPUs (AMD EPYC, Intel Xeon).", "r²SCAN relaxation of the glass in the DFT code, 6 runs (120 atoms): 153 to 1,069 s each on 16 vCPUs (AMD EPYC, Intel Xeon).", "levels of the glass in the DFT code, once with HSE06 and twice with dielectric-dependent PBE0, 6 runs (120 atoms): 466 to 1,657 s each on 16 vCPUs (AMD EPYC, Intel Xeon).", "melt and quench of the insulator on the channel with PET-MAD, 10 runs (290 atoms): 1,065 to 2,016 s each on 16 vCPUs (AMD EPYC).", "r²SCAN relaxation of the stack in the DFT code, 10 runs (386 atoms): 234 to 537 s each on 16 vCPUs (Intel Xeon)."]}